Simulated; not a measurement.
{"formula": "Sr2ZnSnN", "space_group": "P2_1/m", "property": "Mössbauer parameters", "of": {"nucleus": "119Sn"}, "method": {"name": "r²SCAN+rVV10", "program": "dft", "known_error": "In our tests its isomer shifts missed 27 measured ones by 0.12 mm/s on average, and its splittings were typically a quarter off, and too large for tin(II)."}, "notes": ["The parameters are for atoms at rest. Velocities are for the γ ray of 23.87 keV. The splitting has the sign of eQVzz, for the excited level's tabulated quadrupole moment Q of −132 mb (Stone, IAEA, INDC(NDS)-0833, 2021).", "The isomer shift is against CaSnO₃ or SnO₂, from the density at the nucleus by a straight line that is fitted to the measured shifts of 27 sites. How well it ranks similar crystals hasn't been tested.", "Spin–orbit coupling is left out, which can move the gradients at and beside Sn. In our tests it moved some heavy elements' by next to nothing, and Bi's in Bi₂Se₃ by over half."], "structure": {"cell": {"a": 7.39, "b": 3.879, "c": 9.308, "beta": 109.75}, "sites": [["Sr", "2e", 0.1868, 0.25, 0.3624], ["Sr", "2e", 0.1911, 0.25, 0.9717], ["Zn", "2e", 0.5579, 0.25, 0.7616], ["Sn", "2e", 0.6997, 0.25, 0.3046], ["N", "2e", 0.83, 0.25, 0.835]], "relaxed_in": "r²SCAN+rVV10", "starting_structure": "a calculated one from the Alexandria database"}, "values": {"sites": {"Sn": {"isomer_shift_mm_per_s": 2.06, "quadrupole_splitting_mm_per_s": -2.41, "Vzz_1e21_V_per_m2": 28.8, "asymmetry": 0.25, "Vzz_axis": "along b"}}}, "ground_state": {"method": "r²SCAN+rVV10", "program": "dft", "energy_above_hull_meV_per_atom": 30, "magnetic_order": "none"}, "notes_on_the_results": {"notes": ["By Löwdin's projections, Sn's valence shell holds 1.47 s and 3.32 p electrons, of which the p orbital along the axis of Vzz holds 0.85 electrons, and the two across it 1.24 each on average. These counts move charge from anions to cations, so they compare only between sites with like neighbours, and to about 0.03 electron. In our tests such counts followed large changes of a gradient, but not always those of about 10%. In a few test crystals an s electron was worth about +3.6 mm/s of shift, and a p electron −0.4."]}, "run_times": {"this_property": ["r²SCAN+rVV10 single point with electric field gradients, 2 runs (10 atoms): 23 s (770 k-points) and 68 s (1,620 k-points) on 16 vCPUs (AMD EPYC).", "r²SCAN+rVV10 single point (10 atoms, 360 k-points): 20 s on 16 vCPUs (AMD EPYC).", "Together these used 30 vCPU-minutes."]}}